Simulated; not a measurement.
{"property": "formation energy and charge levels of a defect in a 2D semiconductor or insulator", "host": "monolayer MoSe₂ (2H)", "formula": "MoSe2", "defect": "Sn on a site of Mo beside O on a site of Se", "symbol": "Sn_Mo–O_Se", "series": ["Atoms on a site of Mo, beside O on a site of Se, in monolayer MoSe₂, with what is put in changing", "Monolayers with Sn on the site of a cation beside O on the site of an anion, with the host changing"], "method": "Plane-wave PAW DFT in our DFT code, on a free-standing monolayer that repeats only in its plane, with no symmetry and no vibrations. r²SCAN+rVV10 made 70 rough relaxations in a cell of 48 sites at one k-point, from different sites, remade bonds, random moves and net spins, and from the lowest neutral shapes among 120 relaxations in a learned potential. The search had no starts from the learned potential PET-MAD. In 3,051 other cases its starts gave a neutral form over 0.1 eV (4% of a typical gap) below the other first starts' in 1.0%, and such a form of another defect in 2.4%. That test covered only neutral states. r²SCAN+rVV10 relaxed the lowest few at each charge in the main cell of 108 sites at Γ, and HSE06, which has no dispersion here, relaxed the lowest few of those, and each charge's shape at the next. r²SCAN+rVV10 also tried HSE06's lowest. rev-vdW-DF2 relaxed only r²SCAN+rVV10's lowest, or failing that HSE06's. Each of these three functionals has its own lattice, which is held. Forces were brought under 0.025 eV/Å. The charges from −2 to +2 were tried. The screened hybrid is a single point on HSE06's structure. It is r²SCAN with a share of exact exchange that follows the sheet's calculated screening, from 6% at short range to 100% at long range. Spin–orbit coupling is only in the values that name it, which are single points with any moment along the normal. Each listed charge's lowest state in the main cell was tested by our DFT code's search for lower electronic states. A charged cell is corrected to a lone defect by our own form of the dielectric-slab correction (after Komsa and others, Phys. Rev. X 4, 031044), with r²SCAN+rVV10's static polarisabilities and the far atoms' potentials.", "lab_check_and_known_error": "This kind missed its lab check for levels, sites and ionisation energies, and passed it for the type of doping. The levels were measured by tunnelling in Mo and W dichalcogenides on substrates, while these sheets are free, and are themselves uncertain by 0.1 to 0.35 eV. With spin–orbit shifts added, HSE06's one-electron levels missed 21 measured depths by 0.30 eV on average (14% of the gap, against a mark of 10%), mostly by being shallower, and ordered 87% of clearly different pairs rightly. Its charge transition levels missed 12 by 0.29 eV (15%), the screened hybrid's by 0.27 (14%), and both ordered only 55% rightly. HSE06 had the measured type of doping in 24 of 26 cases, and the site, shape or spin in 10 of 14, some of them measured on thicker crystals, and two hosts' ionisation energies missed by 3% on average. Before doubtful measurements were set aside those were 25 of 29, 10 of 15 and, for three hosts, 6%. No formation energy was checked against a measurement. In r²SCAN+rVV10, and mostly in Mo and W dichalcogenides, a cell about twice as large moved formation energies and levels by 0.02 eV on average (under 1% of the mean energy or gap), though a shallow carrier's can move by 0.2. In that functional VASP repeated 49 formation energies to 0.02 eV on average (0.7% of their mean size), and 99 levels to under 0.01 eV (0.3% of the gap). In 59 cases from across this kind, a search with three times the starts found an HSE06 state that was over 0.1 eV lower (4% of a typical gap) at 10 of 195 charges, by up to 0.85 eV, though at none in a Mo or W dichalcogenide.", "definitions": "A defect counts as named while its guests stay near their sites and no other atom leaves its own by most of a bond. Other defects of the same atoms, such as swaps, weren't searched in full. Charge transition levels are thermodynamic, between the lowest shapes and spins found at each charge, and include the weakly screened energy of charging a sheet in vacuum. Of the band gaps, only the screened hybrid's and G₀W₀'s have that energy too, so a level just beyond another method's edge (a negative depth) can be inside a free sheet's gap. The screened hybrid's depths can be a few tenths of an eV too large, as its gap is mostly wider than G₀W₀'s and lacks spin–orbit coupling. A substrate or a dielectric would narrow the gap, and make donors and acceptors shallower. A carrier spreads over the cell if its mean weight on the outer half of the atoms is over 60% of that on all. A charge that is only such a carrier isn't counted, and a method that doesn't hold a charge has no value for its levels. A defect that is positive at mid-gap acts as a donor, and one that is negative as an acceptor, while a neutral one may still be a deep trap. There two charges are given where a level lies within 0.1 eV, and a neutral defect's spread carrier counts as given up. The screening length is 2π times the in-plane polarisability. One-electron levels are Kohn–Sham eigenvalues above that method's valence band, aligned by the far atoms with no charge correction. They're among the ten bands on either side of the last filled one, less those that spread over the cell. Without spin or spin–orbit coupling each holds two electrons. HSE06's solid reservoirs have r²SCAN+rVV10's cells, which are scaled to its own minimum unless they hold layers, chains or molecules. In a limit that is rich in one of the host's elements, the monolayer sets the other's, and no further compound is considered. A method in which the monolayer is unstable against its elements has no such limits. Heights count from the bent sheet, and nearest atoms are in Å from the defect's middle, with z along the normal. Moments are Hirshfeld's. A small v is a vacancy.", "notes": ["Sn_Mo–O_Se(+1) has another spin within 0.05 eV in HSE06, so its spin is undecided.", "Sn_Mo–O_Se(0) has another spin within 0.05 eV in HSE06, so its spin is undecided.", "In HSE06 the level to the charge +2 lies well inside the valence band, and isn't listed.", "In HSE06 the charge -2 is stable over less than 0.15 eV, which is within the method's error."], "host_values": {"lattice_constants_Å": {"HSE06": [3.281], "r²SCAN+rVV10": [3.304], "rev-vdW-DF2": [3.304]}, "bonds_in_HSE06_Å": {"Mo–Se": [2.51]}, "band_gap_eV": {"HSE06": 1.98, "screened hybrid": 2.44, "r²SCAN+rVV10": 1.57, "rev-vdW-DF2": 1.49, "r²SCAN+rVV10 with spin–orbit coupling": 1.46, "G₀W₀ from r²SCAN, on HSE06's structure": 2.18}, "valence_band_from_the_vacuum_eV": {"HSE06": -5.72, "screened hybrid": -5.99, "r²SCAN+rVV10": -5.58, "rev-vdW-DF2": -5.53, "r²SCAN+rVV10 with spin–orbit coupling": -5.48}, "static_screening_length_in_r²SCAN+rVV10_Å": 49.5, "carriers_trapped_by_the_perfect_sheet": {"about": "In the same cells and methods, the sheet with no defect was searched for a pair of holes or of electrons that traps itself, from joined atoms and broken bonds, and in HSE06 for a single carrier, from a few distortions. A positive depth means that they are lower trapped than in the band, and a negative one that the state is metastable. No barrier to trapping was calculated, and none of this was checked against a measurement.", "states": [{"carriers": "an electron", "structure_in_HSE06": "No bond is made or broken. The largest moment is 0.53 μB, on Mo.", "transition": "(0/-1)", "below_the_conduction_band_eV": {"HSE06": -0.29, "screened hybrid": -0.07}}]}, "formation_energy_eV_per_formula_unit": {"HSE06": -2.31, "r²SCAN+rVV10": -2.05, "rev-vdW-DF2": -1.85}}, "formation_energy_when_neutral_eV": {"from α-Sn, O₂ gas, bcc Mo and solid Se (P3_121)": {"HSE06": 3.22, "r²SCAN+rVV10": 2.51, "rev-vdW-DF2": 2.47}, "on the two limits": "They are lower bounds, since a guest's own compounds with the host's elements may form first, which can raise them by several eV.", "Mo-rich, with Sn from α-Sn and O from O₂ gas": {"HSE06": 2.07, "r²SCAN+rVV10": 1.48, "rev-vdW-DF2": 1.55}, "Se-rich, with Sn from α-Sn and O from O₂ gas": {"HSE06": 0.91, "r²SCAN+rVV10": 0.46, "rev-vdW-DF2": 0.62}}, "energy_to_part_it_into_its_two_neutral_defects_eV": {"HSE06": 0.3, "r²SCAN+rVV10": 0.26, "rev-vdW-DF2": 0.24}, "charge_with_the_Fermi_level_at_mid_gap": {"HSE06": "0 or -1", "screened hybrid": "0", "r²SCAN+rVV10": "0 or -1", "rev-vdW-DF2": "0 or -1"}, "charges_stable_within_the_gap": {"HSE06": [1, 0, -1, -2], "screened hybrid": [1, 0, -1, -2]}, "charge_transition_levels": [{"transition": "(+1/0)", "from_the_vacuum_eV": {"HSE06": -5.46, "screened hybrid": -5.46, "r²SCAN+rVV10": -5.5, "rev-vdW-DF2": -5.56, "r²SCAN+rVV10 with spin–orbit coupling": -5.49}, "above_the_valence_band_eV": {"HSE06": 0.26, "screened hybrid": 0.52, "r²SCAN+rVV10": 0.08, "rev-vdW-DF2": -0.03, "r²SCAN+rVV10 with spin–orbit coupling": -0.01}, "below_the_conduction_band_eV": {"HSE06": 1.72, "screened hybrid": 1.91, "r²SCAN+rVV10": 1.49, "rev-vdW-DF2": 1.52, "r²SCAN+rVV10 with spin–orbit coupling": 1.47}}, {"transition": "(0/-1)", "from_the_vacuum_eV": {"HSE06": -4.65, "screened hybrid": -4.67, "r²SCAN+rVV10": -4.7, "rev-vdW-DF2": -4.77, "r²SCAN+rVV10 with spin–orbit coupling": -4.7}, "above_the_valence_band_eV": {"HSE06": 1.07, "screened hybrid": 1.32, "r²SCAN+rVV10": 0.88, "rev-vdW-DF2": 0.77, "r²SCAN+rVV10 with spin–orbit coupling": 0.78}, "below_the_conduction_band_eV": {"HSE06": 0.91, "screened hybrid": 1.12, "r²SCAN+rVV10": 0.69, "rev-vdW-DF2": 0.73, "r²SCAN+rVV10 with spin–orbit coupling": 0.68}}, {"transition": "(-1/-2)", "from_the_vacuum_eV": {"HSE06": -3.85, "screened hybrid": -3.86, "r²SCAN+rVV10": -3.9, "rev-vdW-DF2": -3.96, "r²SCAN+rVV10 with spin–orbit coupling": -3.9}, "above_the_valence_band_eV": {"HSE06": 1.88, "screened hybrid": 2.12, "r²SCAN+rVV10": 1.68, "rev-vdW-DF2": 1.57, "r²SCAN+rVV10 with spin–orbit coupling": 1.58}, "below_the_conduction_band_eV": {"HSE06": 0.1, "screened hybrid": 0.31, "r²SCAN+rVV10": -0.11, "rev-vdW-DF2": -0.08, "r²SCAN+rVV10 with spin–orbit coupling": -0.12}}], "agreement_of_the_methods": "HSE06, r²SCAN+rVV10 and rev-vdW-DF2 agree on the sign of the formation energy from the elements, and span 0.75 eV, or 23% of the largest. HSE06, screened hybrid, r²SCAN+rVV10 and rev-vdW-DF2 agree on its charge at mid-gap, though a level lies close to there. From the vacuum, the 4 functionals' (+1/0) levels span 0.10 eV, or 5% of HSE06's gap. From the vacuum, the 4 functionals' (0/-1) levels span 0.12 eV, or 6% of HSE06's gap. From the vacuum, the 4 functionals' (-1/-2) levels span 0.11 eV, or 6% of HSE06's gap.", "states": [{"charge": 1, "method": "HSE06", "net_spin_μB": 3, "structure": "One Sn lies 0.07 Å along the normal and 0.11 Å sideways from a site of Mo, with 1 O at 2.16 Å, 5 Se at 2.67 (×4) and 2.70 Å and 6 Mo at 3.23 (×2), 3.41 (×2) and 3.51 (×2) Å. One O lies 0.72 Å inwards and 0.14 Å sideways from a site of Se, with 2 Mo at 2.06 Å and 1 Sn at 2.16 Å. The two sites are 2.51 Å apart. The Sn and the O are 2.16 Å apart.", "largest_moments_μB": ["Mo 0.51", "Mo 0.51", "Mo 0.44", "Mo 0.44", "Mo 0.40", "Mo 0.40", "Sn 0.10"], "Bader_charges_e": ["Sn +1.50", "O -1.16"], "one_electron_levels_in_the_gap_eV": {"HSE06": ["1.38: up, empty, 74% on Mo, 25% on Se", "1.78: up, empty, 47% on Se, 38% on Mo, 10% on Sn, 5% on O", "1.81: up, empty, 56% on Mo, 39% on Se", "1.86: up, empty, 59% on Mo, 39% on Se", "0.91: down, empty, 66% on Mo, 29% on Se", "1.00: down, empty, 64% on Mo, 31% on Se", "1.05: down, empty, 69% on Mo, 23% on Se, 6% on Sn", "1.95: down, empty, 52% on Se, 36% on Mo, 9% on Sn"], "r²SCAN+rVV10 with spin–orbit coupling": ["0.40: empty", "0.49: empty", "0.53: empty", "0.98: empty", "1.28: empty", "1.36: empty", "1.41 (×2): empty"]}, "charge_correction_eV": 0.69, "nearest_atoms": ["Sn 0.00 -0.96 -0.14", "O 0.00 0.96 0.84", "Mo 1.56 1.87 -0.15", "Mo -1.56 1.86 -0.15", "Se 1.73 -2.03 1.58", "Se -1.73 -2.03 1.58", "Se -1.80 -2.12 -1.73", "Se 1.80 -2.12 -1.73", "Se 0.00 1.01 -1.98", "Se 3.18 0.84 1.55", "Se -3.18 0.84 1.55", "Se 1.60 3.65 1.59", "Se -1.61 3.65 1.59", "Mo 1.73 -4.01 -0.03", "Mo -1.73 -4.01 -0.03", "Mo -3.41 -1.08 -0.06", "Mo 3.41 -1.09 -0.06", "Mo 0.00 4.62 -0.08"], "next_states_found": [{"higher_by_eV": {"HSE06": 0.01}, "net_spin_μB": 1, "structure": "One Sn lies 0.07 Å along the normal and 0.11 Å sideways from a site of Mo, with 1 O at 2.16 Å, 5 Se at 2.67 (×4) and 2.70 Å and 6 Mo at 3.23 (×2), 3.42 (×2) and 3.51 (×2) Å. One O lies 0.72 Å inwards and 0.14 Å sideways from a site of Se, with 2 Mo at 2.06 Å and 1 Sn at 2.16 Å. The two sites are 2.52 Å apart. The Sn and the O are 2.16 Å apart. Its moments are opposed (a broken-symmetry state), so this isn't a true gap between multiplets."}]}, {"charge": 0, "method": "HSE06", "net_spin_μB": 2, "structure": "One Sn lies 0.07 Å along the normal and 0.12 Å sideways from a site of Mo, with 1 O at 2.18 Å, 5 Se at 2.65 (×4) and 2.74 Å and 6 Mo at 3.25 (×2), 3.40 (×2) and 3.49 (×2) Å. One O lies 0.73 Å inwards and 0.18 Å sideways from a site of Se, with 2 Mo at 2.05 Å and 1 Sn at 2.18 Å. The two sites are 2.52 Å apart. The Sn and the O are 2.19 Å apart.", "largest_moments_μB": ["Mo 0.54", "Mo 0.54", "Mo 0.40", "Mo 0.39", "Sn 0.07", "Mo 0.05", "Mo 0.05"], "Bader_charges_e": ["Sn +1.49", "O -1.16"], "one_electron_levels_in_the_gap_eV": {"HSE06": ["0.25: up, filled, 69% on Mo, 28% on Se", "1.51: up, empty, 71% on Mo, 28% on Se", "1.85: up, empty, 57% on Mo, 36% on Se, 5% on O", "1.88: up, empty, 49% on Se, 40% on Mo, 9% on Sn", "0.25: down, filled, 69% on Mo, 28% on Se", "1.13 (×2): down, empty, 66% on Mo, 28% on Se", "1.97: down, empty, 50% on Se, 38% on Mo, 9% on Sn"], "r²SCAN+rVV10 with spin–orbit coupling": ["0.01: filled", "0.20 (×2): filled", "0.59: empty", "0.62: empty", "1.10: empty", "1.37: empty", "1.43 (×2): empty"]}, "nearest_atoms": ["Sn 0.00 -0.98 -0.15", "O 0.00 0.98 0.82", "Mo -1.56 1.87 -0.16", "Mo 1.56 1.87 -0.16", "Se 1.70 -2.05 1.58", "Se -1.70 -2.05 1.58", "Se -1.77 -2.14 -1.73", "Se 1.77 -2.14 -1.73", "Se 0.00 1.04 -2.00", "Se 3.16 0.82 1.53", "Se -3.16 0.82 1.53", "Se -1.60 3.64 1.59", "Se 1.60 3.64 1.59", "Mo 1.67 -4.03 -0.02", "Mo -1.67 -4.03 -0.02", "Mo 3.39 -1.12 -0.06", "Mo -3.39 -1.12 -0.06", "Mo 0.00 4.62 -0.08"], "next_states_found": [{"higher_by_eV": {"HSE06": 0.02}, "net_spin_μB": 0, "structure": "One Sn lies 0.07 Å along the normal and 0.11 Å sideways from a site of Mo, with 1 O at 2.18 Å, 5 Se at 2.65 (×4) and 2.74 Å and 6 Mo at 3.25 (×2), 3.40 (×2) and 3.48 (×2) Å. One O lies 0.74 Å inwards and 0.17 Å sideways from a site of Se, with 2 Mo at 2.04 Å and 1 Sn at 2.18 Å. The two sites are 2.51 Å apart. The Sn and the O are 2.19 Å apart. Its moments are opposed (a broken-symmetry state), so this isn't a true gap between multiplets."}]}, {"charge": -1, "method": "HSE06", "net_spin_μB": 1, "structure": "One Sn lies 0.07 Å along the normal and 0.14 Å sideways from a site of Mo, with 1 O at 2.15 Å, 5 Se at 2.62 (×2), 2.69 (×2) and 2.71 Å and 5 Mo at 3.19, 3.24, 3.34, 3.46 and 3.48 Å. One O lies 0.73 Å inwards and 0.16 Å sideways from a site of Se, with 2 Mo at 2.02 and 2.08 Å and 1 Sn at 2.15 Å. The two sites are 2.52 Å apart. The Sn and the O are 2.15 Å apart.", "largest_moments_μB": ["Mo 0.53", "Mo 0.48", "Mo -0.21", "Mo 0.16", "Mo -0.10", "Mo 0.07", "Mo 0.06"], "Bader_charges_e": ["Sn +1.52", "O -1.16"], "one_electron_levels_in_the_gap_eV": {"HSE06": ["0.12: up, filled, 69% on Mo, 27% on Se", "0.35: up, filled, 67% on Mo, 29% on Se", "0.39: up, filled, 69% on Mo, 26% on Se", "1.67: up, empty, 67% on Mo, 30% on Se", "0.33: down, filled, 67% on Mo, 30% on Se", "0.43: down, filled, 68% on Mo, 27% on Se", "1.28: down, empty, 67% on Mo, 28% on Se"], "r²SCAN+rVV10 with spin–orbit coupling": ["0.07: filled", "0.28 (×2): filled", "0.36 (×2): filled", "0.76: empty", "1.26: empty"]}, "charge_correction_eV": 0.72, "nearest_atoms": ["Sn 0.03 -0.96 -0.15", "O -0.03 0.96 0.82", "Mo -1.55 1.87 -0.16", "Mo 1.59 1.82 -0.16", "Se 1.68 -2.04 1.57", "Se -1.73 -2.06 1.56", "Se 1.74 -2.14 -1.74", "Se -1.80 -2.15 -1.71", "Se -0.01 1.02 -1.99", "Se -3.16 0.81 1.53", "Se 3.17 0.83 1.55", "Se 1.60 3.62 1.57", "Se -1.61 3.64 1.59", "Mo 3.37 -1.07 -0.08", "Mo 1.67 -4.03 -0.03", "Mo -1.72 -4.04 -0.02", "Mo -3.43 -1.15 -0.06", "Mo -0.02 4.62 -0.08"]}, {"charge": -2, "method": "HSE06", "net_spin_μB": 0, "structure": "One Sn lies 0.07 Å along the normal and 0.14 Å sideways from a site of Mo, with 1 O at 2.12 Å, 5 Se at 2.65 (×4) and 2.68 Å and 4 Mo at 3.20 (×2) and 3.41 (×2) Å. One O lies 0.73 Å inwards and 0.13 Å sideways from a site of Se, with 2 Mo at 2.06 Å and 1 Sn at 2.12 Å. The two sites are 2.51 Å apart. The Sn and the O are 2.12 Å apart.", "Bader_charges_e": ["Sn +1.57", "O -1.17"], "one_electron_levels_in_the_gap_eV": {"HSE06": ["0.48: filled, 67% on Mo, 29% on Se", "0.54: filled, 64% on Mo, 32% on Se", "0.57: filled, 70% on Mo, 23% on Se"], "r²SCAN+rVV10 with spin–orbit coupling": ["0.41 (×2): filled", "0.48 (×2): filled", "0.53 (×2): filled"]}, "charge_correction_eV": 2.9, "nearest_atoms": ["Sn 0.00 -0.94 -0.15", "O 0.00 0.94 0.83", "Mo 1.58 1.83 -0.16", "Mo -1.58 1.83 -0.16", "Se 1.71 -2.03 1.56", "Se -1.71 -2.03 1.56", "Se -1.78 -2.13 -1.72", "Se 1.78 -2.13 -1.72", "Se 0.00 1.00 -2.00", "Se 3.18 0.84 1.54", "Se -3.18 0.84 1.54", "Se -1.60 3.63 1.58", "Se 1.61 3.63 1.58", "Mo 1.72 -4.02 -0.03", "Mo -3.40 -1.07 -0.07", "Mo -1.71 -4.02 -0.03", "Mo 3.41 -1.07 -0.07", "Mo 0.00 4.62 -0.08"]}], "run_times": ["r²SCAN+rVV10 single point in our DFT code (48 atoms): 16 s on 4 vCPUs (AMD EPYC).", "r²SCAN+rVV10 rough relaxations of the search, up to eight in turn, in our DFT code, 17 runs (48 atoms): 36 to 1,696 s each on 4 vCPUs (AMD EPYC 9755).", "relaxations with a learned potential, and not DFT (48 atoms): 4 s on one shared H100.", "r²SCAN+rVV10 single point in our DFT code, 7 runs (108 atoms): 47 to 245 s each on 16 vCPUs (AMD EPYC, AMD EPYC 9755).", "r²SCAN+rVV10 relaxation in our DFT code, 9 runs (108 atoms): 143 to 595 s each on 16 vCPUs (AMD EPYC 9755, Intel Xeon 6975P-C).", "HSE06 single point in our DFT code (108 atoms): 20 s on one H200.", "HSE06 relaxation in our DFT code, 8 runs (108 atoms): 16 to 69 s each on one H100.", "HSE06 search for a lower electronic state in our DFT code, 5 runs (108 atoms): 68 to 352 s each on one H100.", "r²SCAN+rVV10 search for a lower electronic state in our DFT code, 7 runs (108 atoms): 586 to 2,965 s each on 16 vCPUs (AMD EPYC 9755, Intel Xeon 6975P-C).", "screened hybrid single point in our DFT code (108 atoms): 43 s on one H200.", "screened hybrid single point with a search for a lower electronic state in our DFT code, 5 runs (108 atoms): 61 to 194 s each on one H100.", "rev-vdW-DF2 single point in our DFT code (108 atoms): 37 s on 16 vCPUs (AMD EPYC).", "rev-vdW-DF2 relaxation with a search for a lower electronic state in our DFT code, 5 runs (108 atoms): 200 to 722 s each on 16 vCPUs (AMD EPYC 9755, Intel Xeon Platinum 8488C).", "r²SCAN+rVV10 spin–orbit single point in our DFT code (108 atoms): 20 s on one H200.", "r²SCAN+rVV10 spin–orbit single point with a search for a lower electronic state in our DFT code, 5 runs (108 atoms): 24 to 88 s each on one H100."]}